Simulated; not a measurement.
{"formula": "LiZnAsO4·H2O", "space_group": "Pna2_1", "property": "lattice thermal conductivity", "of": {"temperature_K": 300}, "method": {"name": "the phonons' Boltzmann equation with three-phonon, four-phonon and isotope scattering, and wave-like tunnelling between branches, on forces from r²SCAN", "program": "The DFT code, phono3py 4.13 and FourPhonon 1.3, with our own scripts for the force constants", "known_error": "In our tests near 300 K, some in PBEsol, crystals that were too anharmonic for this method or had imaginary modes came out at 0.3 to 4 times the measured value."}, "notes": ["An element's sites are numbered in the order in which the structure lists them.", "Wavevectors q are in the reciprocal axes of the conventional cell.", "The remaining notes are on the crystal's structure and ground state.", "The gap in r²SCAN is typically 20 to 30% too narrow, by our tests."], "caution": "Some of these results are doubtful; see the notes after them.", "structure": {"cell": {"a": 11.032, "b": 8.221, "c": 5.098}, "sites": [["Li", "4a", 0.1827, 0.1737, 0], ["Zn", "4a", 0.1222, 0.3685, 0.499], ["H", "4a", 0.0167, 0.9609, 0.3431], ["H", "4a", 0.035, 0.8312, 0.5677], ["As", "4a", 0.1674, 0.5828, 0.9945], ["O", "4a", 0.0182, 0.0838, 1.0028], ["O", "4a", 0.0418, 0.6842, 0.9034], ["O", "4a", 0.1639, 0.3923, 0.867], ["O", "4a", 0.183, 0.5665, 0.3239], ["O", "4a", 0.2115, 0.1803, 0.3694]], "relaxed_in": "r²SCAN", "starting_structure": "a measured one from the Crystallography Open Database"}, "values": {"conductivity_W_per_m_K": null}, "ground_state": {"method": "r²SCAN", "program": "dft", "energy_above_hull_meV_per_atom": 15, "magnetic_order": "none"}, "notes_on_the_results": {"notes": ["The conductivity isn't settled, since at 300 K the calculated widths of its phonons are on average 72.5% of their frequencies, counting none as over 100%, and we trust this perturbation theory only up to 8%. Without four-phonon scattering, whose calculated rates are unsure once they are so high, the mean width would be 10.0%. The fitted force constants give no imaginary phonon.", "The solution itself came to 1.81 W/(m K), as a mean over directions. That and the figures below may be far off, and count as no values. In our tests, crystals that were too anharmonic mostly came out at 0.4 to 0.9 times their measured conductivities, but CuI at 4 times. The force constants were fitted to the forces in 70 randomly displaced supercells, with Born charges found by perturbation theory with r²SCAN.", "By direction, the solution came to 1.49 W/(m K) along a, 1.89 along b and 2.05 along c.", "The heat capacity is 2.35 MJ/(m³ K). In displacements as large as classical thermal motion's, the cubic forces are 19% of the harmonic ones. The strongest bonds set that figure, which says little of a loosely held atom. Over all the modes, most of which carry little heat, the phonons' widths are on average 72.5% of their frequencies, and would be 10.0% without four-phonon scattering. Four-phonon collisions make 80% of the scattering of those that carry the heat.", "Half of the heat is carried by phonons below 34 cm⁻¹, and nine tenths below 285, in a spectrum that reaches 3698 and whose widest gap runs from 1599 to 3554. Half is carried by free paths of over 0.59 nm, in modes that hold 0.34% of the heat capacity. Half is carried by phonons that are faster than 2.2 km/s, and half by those that live longer than 0.30 ps. These medians follow whichever modes still carry the heat, so more scattering can raise them.", "By frequency, in steps of 100 cm⁻¹ from zero, the shares of the heat are 73, 14, 4, 1, 1, 1, 0, 0 and 6%. By branch, counted from the lowest at each wavevector, the first 6 carry 41, 16, 3, 3, 2 and 1%, and the other 114 together 34%.", "These are the 8 modes with the largest shares of the heat on this mesh of 105 wavevectors, each with its number of equivalent wavevectors, its frequency, speed and lifetime, and their joint share: branch 1 at q = (0, 0, 1/7), ×2, 21 cm⁻¹, 2.2 km/s, 5.1 ps, 20.8%; branch 1 at q = (0, 1/5, 0), ×2, 20 cm⁻¹, 2.4 km/s, 1.9 ps, 7.4%; branch 2 at q = (0, 0, 1/7), ×2, 26 cm⁻¹, 2.7 km/s, 0.96 ps, 5.9%; branch 1 at q = (0, 1/5, 1/7), ×4, 29 cm⁻¹, 2.3 km/s, 0.56 ps, 4.2%; branch 2 at q = (0, 1/5, 1/7), ×4, 31 cm⁻¹, 2.7 km/s, 0.33 ps, 3.2%; branch 1 at q = (1/3, 0, 1/7), ×4, 34 cm⁻¹, 2.1 km/s, 0.30 ps, 2.0%; branch 1 at q = (0, 2/5, 0), ×2, 38 cm⁻¹, 2.0 km/s, 0.79 ps, 1.8%; branch 2 at q = (1/3, 0, 0), ×2, 24 cm⁻¹, 2.0 km/s, 0.42 ps, 1.8%. The modes nearest Γ also stand for the longer waves that the mesh misses, so their shares, and those of the lowest frequencies, depend on the mesh. The four-phonon rates are sampled at random, so the lifetime and share of a mode that is scattered mostly that way can be far off.", "It would be 20% higher without four-phonon scattering, the same with one isotope of each element, and the same by relaxation times. Tunnelling between modes gives 98% of it, or 1.8 W/(m K), which is left out of the shares of the heat above. In grains of 100 nm, whose walls scatter every phonon, it is 1.81 W/(m K), or 100% as much. That includes 1.8 W/(m K) of tunnelling, which was calculated again with the walls' scattering added to the modes' widths. Of the heat in those grains, tunnelling aside, half is carried below 35 cm⁻¹ and nine tenths below 290, and the lowest three branches carry 58%. With tunnelling, the conductivity within such a grain is 1.49 W/(m K) along a, 1.89 along b and 2.05 along c. Tunnelling isn't calculated again for the mean values without four-phonon scattering and with one isotope of each element, but is held at 1.8 W/(m K).", "By the fitted force constants, the lowest optical mode at Γ is 43 cm⁻¹, with 37% of its kinetic energy on O (16% on O5), 31% on As and 29% on Zn; and the lowest mode of the waves that double the cell, at q = (1/2, 0, 0), is 31 cm⁻¹, with 35% of its kinetic energy on O, 31% on As and 29% on Zn. Under 40 cm⁻¹ the fit can be off by tens of cm⁻¹, and can hide a weak instability. A mode can be low because its atoms are heavy, so these shares needn't show which atom is held most loosely.", "At 300 K its phonons are strongly damped. Heat then also shifts their frequencies, which is left out, and can change the value by a third or more. The widths and the four-phonon share may be too high, and the conductivity too low, since the crystal has stiff bonds, with phonons up to 3698 cm⁻¹, and where such bonds swing, as in a molecular ion, this method can overstate four-phonon scattering. Hydrogen's zero-point motion is large, and its effect on the force constants is left out. In our test, r²SCAN gave LiH 1.5 times its measured conductivity, and NaH 3 times a pressed pellet's.", "A separate calculation of its harmonic spectrum, by frozen waves, found no imaginary mode at its own wavevectors."]}, "run_times": {"this_property": ["Drawing of randomly displaced supercells: 6 s on 4 vCPUs (AMD EPYC).", "r²SCAN single point, 74 runs: from 4 s (120 atoms, 2 k-points) to 79 s (200 atoms, 6 k-points) on 16 vCPUs, summing to 29 min.", "r²SCAN DFPT permittivity and Born charges with their ground state (40 atoms, 24 k-points, further k-points of its own for the field's response): 41 s on 16 vCPUs (Intel Xeon).", "phono3py and FourPhonon, phonon Boltzmann transport with three-phonon scattering and randomly sampled four-phonon processes, after a fit of force constants to given forces (40 atoms, 105 three-phonon q-points): 13 min on 16 vCPUs (Intel Xeon).", "Together these used 11 vCPU-hours."]}}